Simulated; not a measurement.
{"fragment": "Si3H8", "formula": "Si3H8", "covered_by": "N(CH3)2*, 5 in the cell, or 3.7 a nm²", "face": "C54-TiSi₂(111)", "about": "Part of a network of reactions for the thermal atomic layer deposition of TiSi2 on itself. The slab was cut from the crystal at rev-vdW-DF2's lattice (a = 4.805, b = 8.267, c = 8.541 Å), and is 6.9 Å thick, with its lowest 42% of atoms held and Si outermost. In rev-vdW-DF2 it had the lowest surface energy of 26 endings of 9 low-index faces that aren't polar, each in its smallest cell, at chemical potentials midway between those of the film's equilibria with its two neighbouring solids. In rev-vdW-DF2's tests of this slab with Cl, CO and an adatom, a finer k-mesh than the energies' moved an energy of adsorption by up to 0.01 eV (1.1%), a wider cell (where the site was the same) by 0.006 eV (0.5%), and more held layers by 0.04 eV (3.5%), where the percentages are of those energies' mean size. The film is taken to be this form of the crystal, though it may grow in another, or be amorphous.", "method": "Plane-wave PAW DFT in our DFT code. rev-vdW-DF2 made the structures and vibrations, from starts that learned potentials proposed, and r²SCAN+rVV10, optB88-vdW and RPBE are single points on those structures. optB88-vdW is close kin to rev-vdW-DF2, so their agreement shows little. RPBE has no dispersion, so it binds large fragments too weakly, to the slab and to each other. A star marks what is adsorbed. Energies are electronic, with no zero-point energy unless they say so. PET-MAD ran with D3 dispersion. The slab is Ti24Si48, with its lowest 30 atoms held, in a cell of 1.36 nm² by 27.5 Å, with a dipole correction. Its k-mesh is 2×2 shifted for structures and 3×3 for energies, which are extrapolated from a Gaussian smearing of 0.2 eV. Each energy had a search for lower electronic states. rev-vdW-DF2's also tested for a magnet, and the other methods have spin only where it found one. In a bond or a structure the slab's atoms are marked (s) and the layer's (l), and z is from the slab's highest atom under the layer alone. Atoms count as bonded within 1.22 times the sum of their covalent radii plus 0.1 Å, and hollows of different stacking aren't told apart. Wavenumbers are with the slab held still, so by the reduced mass the stretch of a bond to one of its atoms is too low, by up to about half where that atom is much the lighter. The layer is held still too, so the stretch of a heavy atom's bond to one of its light atoms can be several times too low. The layer's copies are spectators, and whatever the equation names is added to them. Every structure has that same count, which stay whole on the slab but are arranged anew, and its energy is taken against the layer alone, as its own search arranged it, which needn't be the lowest way. What is added can squeeze the spectators into the rest of a small cell, which can cost more than on a wide face at this coverage. Only a metal atom that is added, bare or in a complex, may bond to spectators, and not if one of its ligands is their like. Any other bond to one counts as another species, and so as another step. Whether such a layer would form, or last at a process's temperature, isn't tested here.", "the_layer_alone_in_rev-vdW-DF2": {"copies_by_their_bonds": {"N to 1 Si and 1 Ti": 3, "N to 1 Si": 2}}, "known_errors": ["Against 9 binding energies of H, O and small molecules on Ru, Rh and Ir, derived from measurements, the mean absolute error was 0.33 eV (29% of the mean size) in rev-vdW-DF2, 0.49 (43%) in r²SCAN+rVV10, 0.33 (29%) in optB88-vdW and 0.29 (25%) in RPBE. In rev-vdW-DF2, all of them were too strong. RPBE's error is mostly that of NH₃ and two alkanes, which it binds too weakly or not at all. In rev-vdW-DF2, 7 differences between them of over 0.2 eV (0.61 on average) were 25% off, and 100% had the right sign. So rev-vdW-DF2 missed our pass mark (0.2 eV and 25%, with differences under 50% off and 85% right in sign). Trends between faces are barely tested. No measured case had a halogen, a precursor or a large ligand, or was on Mo or a compound.", "That check is of clean faces. Among spectators only two values were checked, water's binding among O on Ru and CO's barrier to burning among O on Rh (with 0.44 of a layer, against the measured 0.5), and the mean absolute error was 0.18 eV (20% of the mean size) in rev-vdW-DF2, 0.33 (37%) in r²SCAN+rVV10, 0.18 (21%) in optB88-vdW and 0.27 (30%) in RPBE. These are too few for a pass.", "A lower arrangement may exist. A fragment that is no step's reactant has seldom had such a start.", "Of 161 random states and tops on covered faces, a search twice as long from another seed found one lower by over 0.1 eV for 29 (18%), by 1.12 eV at most, and only a higher one for 25. It found one for 1 of the 2 that had none.", "In 14 random cases with no spin in the narrower cells, VASP's r²SCAN+rVV10 gave the saddles' heights over their two ends within 0.008 eV of this program's on average (1.0% of their mean size), and 0.04 eV at worst."], "search": "The learned potential PET-MAD relaxed 56 starts, and then 32 changes to the lowest. The starts brought the free molecule down onto the layer or into a hole in it, or took its poses from the clean face, so a lower form may lie behind a barrier. Some were set aside, as it broke up (9 starts); one of the slab's atoms left its site (2 starts). Another learned potential relaxed the lowest again. DFT relaxed 5 of the proposed structures.", "reaction": "Si3H8(g) → Si3H8*", "its_energy_eV": {"covered": {"rev-vdW-DF2": -0.42, "r²SCAN+rVV10": -0.41, "optB88-vdW": -0.58, "RPBE": 0.25, "range": "0.83 eV, 200% of their mean size (0.17 eV without RPBE)", "signs": "differ, but only by RPBE's"}, "clean": {"rev-vdW-DF2": -0.8, "r²SCAN+rVV10": -0.82, "optB88-vdW": -0.7, "RPBE": 0.42}}, "rise_from_the_clean_face_eV": {"rev-vdW-DF2": 0.38, "r²SCAN+rVV10": 0.41, "optB88-vdW": 0.12, "RPBE": -0.18, "range": "0.59 eV, 217% of their mean size (0.29 eV without RPBE)", "signs": "differ, but only by RPBE's"}, "in_rev-vdW-DF2": {"bonded": "it lies clear of the slab", "bonded_on_the_clean_face": "Si to 1 Si and 1 Ti; H to 1 Si and 1 Ti; H to 1 Ti", "bonds_to_the_slab_Å": "none, and the nearest contact is 3.25 Å", "own_bonds_Å": {"Si1–H2": 1.5, "Si1–H3": 1.49, "Si1–H4": 1.49, "Si1–Si5": 2.35, "Si5–H6": 1.5, "Si5–H7": 1.5, "Si5–Si8": 2.35, "Si8–H9": 1.49, "Si8–H10": 1.5, "Si8–H11": 1.49}, "bader_charge_e": -0.01, "bader_charges_e": {"Si1": 1.92, "Si5": 1.29, "Si8": 1.93}, "work_function_eV": {"the_layer_alone": 3.29, "with_it": 3.38}, "wavenumbers_cm-1": "33 43 46 48 63 81 107 133 156 329 377 412 419 450 548 577 685 688 842 856 894 915 917 921 924 2111 2127 2139 2145 2151 2153 2156 2158", "to_the_nearest_spectators_Å": ["Si5–H(l) 3.32", "Si8–H(l) 3.38", "Si5–H(l) 3.45"], "structure_Å": "Si1 0.00 0.00 5.34; H2 -1.06 1.00 5.01; H3 0.22 0.01 6.82; H4 -0.49 -1.35 4.94; Si5 2.03 0.51 4.27; H6 1.89 0.49 2.78; H7 2.41 1.90 4.69; Si8 3.70 -0.98 4.95; H9 3.79 -0.99 6.44; H10 3.39 -2.36 4.49; H11 5.04 -0.58 4.41; H(l) 0.91 -2.12 2.59; H(l) 5.27 -2.71 2.51; H(l) 1.04 3.43 2.72"}, "notes": ["Si3H8* is bound differently on the clean face (Si to 1 Si and 1 Ti; H to 1 Si and 1 Ti; H to 1 Ti), so the two faces' values are of unlike states."], "doubts": ["Some of these results are doubtful; see the notes after them."], "notes_on_the_results": {"doubts": ["In rev-vdW-DF2 1 of 5 starts of Si3H8* didn't stay as they were. The lowest of those became SiH3SiH2SiH2* + H*, 0.80 eV above the given state, which may be short-lived.", "On PET-MAD 9 of 56 starts of Si3H8* broke up, so it may split where it reaches the slab, as most of those starts put it in a ready hole in the layer. Its state is only the lowest that stayed whole.", "In rev-vdW-DF2 2 of 5 starts of Si3H8* on the clean face didn't stay as they were. The lowest of those became SiH3SiHSiH3* + H*, 0.03 eV above the given state, which may be short-lived.", "On PET-MAD 20 of 112 starts of Si3H8* on the clean face broke up, so it may split as it lands. Its state is only the lowest that stayed whole."]}, "run_times": ["a search for a fragment's layers with the learned potential PET-MAD (180 atoms): 5,243 s on 16 vCPUs (AMD EPYC).", "anneals by molecular dynamics, and relaxations with a learned potential, and not DFT (117 atoms): 127 s on one shared H100.", "relaxations with a learned potential, and not DFT, 2 runs (117 to 128 atoms): 2 s each on one shared H100.", "rev-vdW-DF2 relaxation of a slab in our DFT code, 9 runs (117 to 128 atoms): 136 to 628 s each on 16 vCPUs (AMD EPYC, Intel Xeon).", "rev-vdW-DF2 single point on a slab in our DFT code, with a search for lower electronic states, 6 runs (117 to 128 atoms): 24 to 427 s each on 16 vCPUs (AMD EPYC, Intel Xeon).", "a search for a fragment's poses with the learned potential PET-MAD (83 atoms): 1,193 s on 16 vCPUs (AMD EPYC).", "a search for a fragment's poses among spectators with the learned potential PET-MAD (128 atoms): 1,227 s on 16 vCPUs (AMD EPYC).", "r²SCAN+rVV10 single point on a slab in our DFT code, with a search for lower electronic states, 4 runs (117 to 128 atoms): 128 to 289 s each on 16 vCPUs (AMD EPYC, Intel Xeon).", "optB88-vdW single point on a slab in our DFT code, with a search for lower electronic states, 4 runs (117 to 128 atoms): 44 to 151 s each on 16 vCPUs (AMD EPYC, Intel Xeon).", "RPBE single point on a slab in our DFT code, with a search for lower electronic states, 4 runs (117 to 128 atoms): 42 to 97 s each on 16 vCPUs (AMD EPYC, Intel Xeon).", "rev-vdW-DF2 force constants of an adsorbate by finite differences in our DFT code, 2 runs (128 atoms): 526 to 1,341 s each on 16 vCPUs (AMD EPYC, Intel Xeon).", "rev-vdW-DF2 relaxation with a molecule's height held in our DFT code, with the learned potential PET-MAD choosing the steps, 2 runs (128 atoms): 350 to 591 s each on 16 vCPUs (Intel Xeon)."]}